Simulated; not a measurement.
{"formula": "Na8SnSb4", "space_group": "Fd-3m", "property": "electric field gradients and quadrupole couplings", "method": {"name": "r²SCAN+rVV10", "program": "dft", "known_error": "In our tests on 74 crystals, 83 quadrupole couplings of various elements lay typically 10% from the measured ones, and within 25% four times in five, though small ones can be far off."}, "notes": ["The gradients are for atoms at rest. Vzz is the tensor's principal value of largest size. A coupling is the size of eQVzz/h, for the isotope's tabulated quadrupole moment Q (Stone, IAEA, INDC(NDS)-0833, 2021). A site's number counts its element's sites in the structure's order.", "Spin–orbit coupling is left out, which can move the gradients at and beside Sn and Sb. In our tests it moved some heavy elements' by next to nothing, and Bi's in Bi₂Se₃ by over half.", "The remaining notes are on the crystal's structure and ground state.", "With spin–orbit coupling a gap in r²SCAN+rVV10 is usually too narrow, so it needn't be nearer the real one than the gap without."], "caution": "The crystal's structure or ground state is in some doubt; see the notes after the results.", "values": {"sites": {"Na1": {"Vzz_1e21_V_per_m2": -0.184, "asymmetry": 0.0, "isotope": "23Na", "quadrupole_coupling_size_MHz": 0.462, "highest_NQR_line_MHz": 0.231}, "Na2": {"Vzz_1e21_V_per_m2": -0.78, "asymmetry": 0.21, "isotope": "23Na", "quadrupole_coupling_size_MHz": 1.96, "highest_NQR_line_MHz": 0.986}, "Sn": {"Vzz_1e21_V_per_m2": 0.0}, "Sb": {"Vzz_1e21_V_per_m2": 33.0, "asymmetry": 0.0, "Vzz_axis": "along ⟨111⟩ (towards a neighbouring Sn)", "isotope": "121Sb", "quadrupole_coupling_size_MHz": 433, "highest_NQR_line_MHz": 130}}}, "structure": {"origin_choice": 2, "cell": {"a": 14.717}, "sites": [["Na", "16c", 0, 0, 0], ["Na", "48f", 0.3963, 0.125, 0.125], ["Sn", "8a", 0.125, 0.125, 0.125], ["Sb", "32e", 0.2366, 0.2366, 0.2366]], "relaxed_in": "r²SCAN+rVV10", "starting_structure": "a measured one from the Crystallography Open Database"}, "ground_state": {"method": "r²SCAN+rVV10", "program": "dft", "energy_above_hull_meV_per_atom": 0, "magnetic_order": "none"}, "notes_on_the_results": {"notes": ["Among the atoms of Sb, Vzz lies along 4 different directions.", "By Löwdin's projections, Sb's p orbital along the axis of Vzz holds 1.12 electrons, and the two across it 1.65 each on average. These counts move charge from anions to cations, so they compare only between sites with like neighbours, and to about 0.03 electron. In our tests such counts followed large changes of a gradient, but not always those of about 10%.", "The remaining notes are on the crystal's structure and ground state.", "The ground state's band edges weren't searched for again with spin–orbit coupling, so its gap with that may be too wide.", "In r²SCAN+rVV10, a gap as narrow as this crystal's is often half the real one, or less."]}, "run_times": {"this_property": ["r²SCAN+rVV10 single point with electric field gradients (26 atoms, 4×4×4 k-mesh): 12 s on 16 vCPUs (AMD EPYC).", "r²SCAN+rVV10 single point (26 atoms, 4×4×4 k-mesh): 21 s on 16 vCPUs (AMD EPYC).", "Together these used 8.8 vCPU-minutes."]}}